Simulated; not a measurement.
{"formula": "CdMoTeO6", "space_group": "P-42_1m", "property": "Pockels effect", "method": {"name": "r²SCAN perturbation theory for χ⁽²⁾, the Raman tensors and the Born charges, and r²SCAN+rVV10 finite displacements for the vibrations at Γ, in a clamped cell at 0 K and at low optical frequency", "program": "The DFT code, with our own scripts for combining those by Veithen, Gonze and Ghosez's formula", "known_error": "In our tests on ten bulk crystals with gaps over 1.5 eV in r²SCAN, a main entry was typically 16% from the measured one and 0.6 to 1.3 times it, but three or four times off against films of AlN and GaN, and other entries were rougher."}, "notes": ["r is in Voigt's notation, with x, y and z along a, b and c. Symmetry gives the entries that aren't listed, and all change sign in the inverted crystal.", "Each largest value is over all polarisations of the light and directions of the field. The field's sense, which isn't given, is the one that makes r positive, and its parts' signs follow that.", "A field E changes the refractive index n by −n³rE/2.", "A direction in square brackets is a lattice vector's.", "The values leave out spin–orbit coupling.", "The remaining notes are on the crystal's structure and ground state.", "In a wide-gap oxide of Ti, V, Nb, Ta, Mo or W, the gap in r²SCAN+rVV10 is typically 0 to 15% below the measured edge of absorption, by our tests."], "structure": {"cell": {"a": 5.261, "c": 8.991}, "sites": [["Cd", "2a", 0, 0, 0], ["Mo", "2c", 0, 0.5, 0.3155], ["Te", "2c", 0, 0.5, 0.7383], ["O", "4e", 0.1821, 0.6821, 0.4321], ["O", "4e", 0.2823, 0.7823, 0.7869], ["O", "4e", 0.306, 0.806, 0.1258]], "relaxed_in": "r²SCAN+rVV10", "starting_structure": "a measured one from the Crystallography Open Database"}, "values": {"largest_r_pm_per_V": 4.87, "largest_n3r_pm_per_V": 44.6, "largest_n3r_over_the_permittivity_along_the_field_pm_per_V": 2.91, "of_the_largest_r": {"light_polarised": "at θ = 46° from z and φ = 45° from x", "field": "at θ = 77° from z and φ = 45° from x", "electrons_part_pm_per_V": 1.28, "ions_part_pm_per_V": 3.59, "clamped_permittivity_along_the_field": 29.6, "vibrations_that_give_most": [{"frequency_cm-1": 121, "part_pm_per_V": 2.1, "kinetic_energy": "46% on Te, 25% on O and 23% on Cd"}, {"frequency_cm-1": 178, "part_pm_per_V": 1.26, "kinetic_energy": "90% on O"}]}, "of_the_largest_n3r_over_the_permittivity": {"light_polarised": "along [110]", "field": "along c", "refractive_index": 2.197, "r_pm_per_V": 2.09, "electrons_part_pm_per_V": 0.97, "ions_part_pm_per_V": 1.13, "clamped_permittivity_along_the_field": 7.63, "vibrations_that_give_most": [{"frequency_cm-1": 125, "part_pm_per_V": 1.33, "kinetic_energy": "41% on Mo, 30% on Cd and 22% on O"}, {"frequency_cm-1": 291, "part_pm_per_V": 0.21, "kinetic_energy": "90% on O"}]}, "r_pm_per_V": {"r41": -4.75, "r63": -2.09}, "electrons_parts_pm_per_V": {"r41": -1.2, "r63": -0.97}, "ions_parts_pm_per_V": {"r41": -3.55, "r63": -1.13}, "refractive_indices_for_light_polarised": {"across c": 2.197, "along c": 1.973}}, "ground_state": {"method": "r²SCAN+rVV10", "program": "dft", "energy_above_hull_meV_per_atom": 9, "magnetic_order": "none"}, "notes_on_the_results": {"notes": ["The electrons' response keeps r²SCAN's own gap, which is about 3.6 eV on its k-mesh, though a mesh can miss the band edges. The cell is clamped, as above its acoustic resonances, so the part that a piezoelectric strain adds is left out.", "The product n³r is largest for about the same light and field as r."]}, "run_times": {"this_property": ["r²SCAN DFPT Raman tensors and χ⁽²⁾ with their ground state (18 atoms, 18 k-points, 48-point k-mesh for the density and further k-points of its own for the field's response): 55 s on 16 vCPUs (AMD EPYC).", "r²SCAN+rVV10 finite-difference Γ-point phonons with their ground state (18 atoms, 36 k-points): 69 s on 16 vCPUs (AMD EPYC).", "r²SCAN DFPT permittivity and Born charges with their ground state (18 atoms, 36 k-points, further k-points of its own for the field's response): 14 s on 16 vCPUs (Intel Xeon).", "Together these used 37 vCPU-minutes."]}}